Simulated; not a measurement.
{"formula": "Sr2P2Se6", "space_group": "P2_1/c", "property": "vacancy", "of": {"defect": "Sr vacancy", "charge": 0}, "method": {"name": "r²SCAN+rVV10 supercell, relaxed in a fixed cell", "program": "dft", "known_error": "In 25 pure metals the vacancy's energy was 0.3 eV from the measured one on average and up to 1.1 eV off, and five vacancies other than O's in compounds with a gap were 0.2 to 1.1 eV too low; no alloy or metallic compound was checked, and of magnetic compounds only two oxides, whose O vacancies were 0.3 and 0.9 eV too high."}, "notes": ["It is in a supercell of 60 atoms that repeats every 10.5 Å.", "In the compound the chemical potential of Sr is at most its element's, and wherever it is lower, the vacancy costs less by as much.", "Only the neutral defect was calculated, though in a crystal with a gap a charged one may cost less.", "The remaining notes are on the crystal's structure and ground state.", "The gap in r²SCAN+rVV10 is typically 20 to 30% too narrow, by our tests."], "structure": {"cell": {"a": 6.984, "b": 7.794, "c": 11.883, "beta": 124.42}, "sites": [["Sr", "4e", 0.213, 0.1084, 0.2511], ["P", "4e", 0.1227, 0.6064, 0.0636], ["Se", "4e", 0.109, 0.1965, 0.9461], ["Se", "4e", 0.28, 0.6996, 0.959], ["Se", "4e", 0.3676, 0.0018, 0.7655]], "relaxed_in": "r²SCAN+rVV10", "starting_structure": "a measured one from the Crystallography Open Database"}, "values": {"formation_energy_with_its_atom_put_in_its_element_eV": 7.59, "the_same_with_no_atom_moved_eV": 7.67, "element_as": "fcc Sr (space group Fm-3m, ferromagnetic in r²SCAN+rVV10, unlike the real metal; the moments lower that metal by about 8 meV per Sr atom)", "change_of_net_moment_muB": 1.9}, "ground_state": {"method": "r²SCAN+rVV10", "program": "dft", "energy_above_hull_meV_per_atom": 0, "magnetic_order": "none"}, "notes_on_the_results": {"notes": ["Relaxing moves the nearest atoms: 8 Se by between 0.14 Å inwards and 0.07 Å outwards.", "The crystal's gap in r²SCAN+rVV10 is 2.57 eV, and the vacancy leaves 2.0 empty states about 0.1 eV above the valence band.", "A learned potential (PET-OMat) gave DFT its first guess, and found no other low minimum by pushing the atoms around this vacancy. Four further starting structures for DFT had a new bond between two of the vacancy's anions. Those gave no clearly lower form. Also relaxed: the same site from a starting structure with bonded anions, 0.26 eV higher (its largest move is Se's 1.19 Å and its shortest new contact is Se–Se at 2.45 Å). A hybrid might put the form with bonded anions lowest, since a functional without exact exchange favours holes that are spread out. HSE with 34.5% exact exchange and spin–orbit coupling puts the Te–Te pair of CdTe's Cd vacancy 0.52 eV under the tetrahedral form (Kavanagh et al., arXiv:2103.00984)."]}, "run_times": {"this_property": ["The learned potential PET-OMat, relaxations of a supercell with a vacancy (59 atoms, 1 defect position): 36 s on 16 vCPUs (AMD EPYC).", "r²SCAN+rVV10 relaxation in a fixed cell, 10 runs (4 k-points): from 27 s (60 atoms, 5 steps) to 60 s (59 atoms, spin-polarised, 5 steps) on 16 vCPUs (AMD EPYC), summing to 7.1 min.", "r²SCAN+rVV10 single point, 21 runs: from 12 s (20 atoms, 36 k-points) to 97 s (59 atoms, 12 k-points, spin-polarised) on 16 vCPUs (AMD EPYC), summing to 16 min.", "r²SCAN+rVV10 single point (20 atoms, 12 k-points): 15 s on 4 vCPUs (AMD EPYC).", "Together these used 6.4 vCPU-hours.", "Its runs, timed or not, include those on the perfect crystal, but not any shared ones behind its element's energy."]}}